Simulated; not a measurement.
{"formula": "NiSO4", "space_group": "Cmcm", "property": "relaxed structure and ground state", "method": {"name": "optB86b-vdW", "program": "VASP 6.6.1", "in_general": "The crystal is relaxed with density functional theory in VASP, a plane-wave PAW code, using optB86b-vdW, a nonlocal van der Waals functional, with spin. DFT starts from a learned potential's guess (PET-MAD or PET-OMat) where that lies near the starting structure, and from the starting structure too where the guess goes far. A few collinear magnetic orders are tried wherever a moment survives, and the relaxation keeps the starting symmetry unless such an order lowers it. All this is at 0 K, for perfectly ordered crystals, without zero-point energy, spin–orbit coupling or a Hubbard U. VASP gives the energies, forces and stresses, and our own optimiser moves the atoms and the cell, with the stress corrected for the finite cutoff.", "caveats": ["This functional's exchange is a GGA's, which makes a magnetic insulator's gap far too narrow, or closes it. In our test rev-vdW-DF2 gave NiCl₂ 1.0 eV, where HSE06 gave 4.2."]}, "notes": ["This functional's exchange is a GGA's, which makes a magnetic insulator's gap far too narrow, or closes it. In our test rev-vdW-DF2 gave NiCl₂ 1.0 eV, where HSE06 gave 4.2."], "structure": {"cell": {"a": 5.192, "b": 7.831, "c": 6.26}, "sites": [["Ni", "4a", 0, 0, 0], ["S", "4c", 0, 0.3533, 0.25], ["O", "8f", 0, 0.2534, 0.0514], ["O", "8g", 0.2364, 0.4693, 0.25]], "relaxed_in": "optB86b-vdW", "starting_structure": "a measured one from the Crystallography Open Database", "before_relaxation": {"space_group": "Cmcm", "cell": {"a": 5.155, "b": 7.842, "c": 6.338}, "sites": [["Ni", "4a", 0, 0, 0], ["S", "4c", 0, 0.36, 0.25], ["O", "8f", 0, 0.25, 0.05], ["O", "8g", 0.25, 0.48, 0.25]]}}, "values": {"volume_Å3_per_atom": 10.6, "density_g_per_cm3": 4.04, "formation_energy_eV_per_atom": -1.2, "band_gap_eV": 1.1, "least_direct_gap_eV": 1.21, "magnetic_order": "antiferromagnetic", "net_spin_moment_μB_per_formula_unit": 0.0, "largest_atomic_spin_moment_μB": 1.57}, "measured": ["Measured at an unlisted temperature: a = 5.155 Å, b = 7.842 Å and c = 6.338 Å (Dimaras, Acta Crystallographica 10, 313, 1957; COD 2310561). The relaxed volume is 0.7% smaller. In the measured cell, the relaxed fractional coordinates put every atom within 0.11 Å of its measured place. One S atom's 4 nearest O in the measured crystal lie at a mean of 1.56 Å, and in the relaxed one the same atoms lie at a mean of 1.50 Å. Either the calculation or the measurement may be at fault, since published coordinates are often much less sure than the cell."], "notes_on_the_results": {"notes": ["Relaxed NiSO₄: space group Cmcm, 12 atoms in the primitive cell, 10.60 Å³ per atom, 4.04 g/cm³", "Neighbours: Ni has 6 O (2 at 2.01 and 4 at 2.09 Å) [NiO₆ octahedron, angles 82 to 98°]. S has 4 O (2 at 1.47 and 2 at 1.53 Å). O1 has 1 S at 1.47 Å and 1 Ni at 2.01 Å (S–O–Ni 131°). O2 has 1 S at 1.53 Å and 2 Ni at 2.09 Å. The shortest Ni–Ni distance is 3.13 Å.", "DFT ends in this structure both from the starting structure and from a learned potential's guess.", "Formation energy: −1.200 eV per atom, from ferromagnetic fcc Ni (space group Fm-3m), orthorhombic S₈ (space group Fddd) and O₂ molecules.", "Magnetism: antiferromagnetic, with no net moment. Spins are parallel out to 3.13 Å, and opposed in all of the Ni–Ni pairs at 4.70 Å and in none at 5.19 Å. The spins form alternating (010) layers, 3.9 Å apart. The moments within atomic spheres, whose radii are about 0.4 of each atom's shortest bond and so grow with it, are Ni ±1.57, O2 ±0.07 μB.", "This is the lowest state found from ten collinear starts. On the structure relaxed from parallel spins, rougher runs with fewer k-points give the states these energies in meV per Ni, by the share of Ni–Ni pairs that are opposed: this order (none at 3.14 Å and all at 4.70 Å), −39; all at 3.14 Å and none at 4.70 Å, −34; all at 3.14 Å and half at 4.70 Å, −32; none at 3.14 Å and half at 4.70 Å, −30; parallel, 0. With each relaxed and with the full k-points, this state lies 37 meV per Ni below parallel spins. The list leaves out further states, from −29 up.", "Band gap (optB86b-vdW): 1.10 eV, indirect. The least direct gap is 1.21 eV. That is in the zone of the magnetic cell, which is twice as large as the crystal's primitive cell and folds its bands."]}, "run_times": {"this_calculation": ["VASP, optB86b-vdW single point, 12 runs (12 atoms): from 26 s (72 k-points, light settings) to 2.0 min (192 k-points, spin-polarised) on 16 vCPUs, summing to 15 min.", "VASP, optB86b-vdW single point, 8 runs (24 atoms, spin-polarised): from 78 s (36 k-points, light settings) to 7.3 min (64 k-points, light settings) on 32 vCPUs, summing to 29 min.", "The learned potential PET-OMat, finite-difference Hessian to precondition DFT's relaxation, 3 runs: from 8 s (24 atoms) to 11 s (12 atoms) on 4 vCPUs (AMD EPYC), summing to 30 s.", "VASP, optB86b-vdW relaxation, 2 runs (12 atoms, spin-polarised): 4.2 min (48 k-points, 5 steps) and 5.0 min (96 k-points, 4 steps) on 16 vCPUs.", "VASP, optB86b-vdW relaxation (24 atoms, 24 k-points, spin-polarised, 3 steps): 4.0 min on 32 vCPUs (Intel Xeon).", "VASP, optB86b-vdW single point with band energies (24 atoms, 72 k-points, bands at 125 k-points, spin-polarised): 11 min on 32 vCPUs (Intel Xeon).", "Together these used 30 vCPU-hours."]}}